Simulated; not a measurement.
{"material": "amorphous B₀.₉Pr₀.₁O₁.₅ on GaN", "family": "amorphous insulators on GaN and silicon carbide", "design": {"channel": "GaN", "host": "B", "guest": "Pr", "share": 0.1, "nitrogen": 0}, "what": "one cell of amorphous B₀.₉Pr₀.₁O₁.₅", "formula": "Pr5B45O75", "method": "Quenched from the melt with the learned potential PET-MAD, which also gave the vibrations, and relaxed with its cell in r²SCAN (our DFT code). The gap with vibrations is from one snapshot, so its difference from the gap at rest is noisy. A gap is at Γ. It passes over one filled level for every 20 anions, and up to as many empty ones that are spread over fewer than ten atoms. The optical permittivity is from r²SCAN in VASP.", "check_against_measurements": {"summary": "Barriers for holes were compared with 18 photoemission values from three groups, mostly of simple oxides on GaN. A change of insulator within one group's values was 0.63 eV off, against 1.03 eV for predicting no change, but among the metal oxides alone it was hardly better than predicting no change. Barriers for electrons failed the same check (1.6 eV off, no better than no change), and oxynitrides, the interface's own dipole and the other properties are unchecked.", "properties": {"barrier for holes": {"bar": "missed, with an error in a change of 0.63 eV, where 0.5 was allowed and predicting no change gives 1.03", "least_change_taken_as_resolved": "0.65 eV"}}, "failed": {"barrier for electrons": "an error in a change of 1.63 eV, against a bar of 0.50 and 1.60 for predicting no change"}}, "known_limit": "Against 12 measured cases on GaN and SiC, ten of this method's conduction edges were within about 0.8 eV, as often high as low. MgO's was about 3 eV too low, and that of an oxide of Al and Ti 1.5 eV too high. So a change in the barrier for electrons between insulators was no better than predicting none. Where our DFT code holds a lanthanide's 4f shell in the core, it uses pslibrary's PAW files with an added f projector. That projector was set by agreement with VASP, so a repeat in VASP isn't wholly independent.", "caveats": ["The learned potential treated Pr as La. DFT has Pr with its 4f shell in the core, so the edges leave out any 4f levels.", "By our own rule, a cell is partly crystallised if its cations' strongest Bragg peak is over half a perfect crystal's. Glassy ones have 0.15 to 0.4 of it, and some lie between.", "The hybrid's gaps of these glasses can miss those of real films by about 2 eV either way. Silica's is 9.9 eV against a measured 8.9 (Afanas'ev and Stesmans, 2000), and MgO's barriers on GaN are 2.3 eV for holes and 0.1 for electrons, against a measured 1.2 and 2.8 (Supardan and colleagues, 2019)."], "quench_ps": 13.8, "partly_crystallised": false, "density_g_cm3": 2.353, "optical_permittivity_zz": 2.229, "gap_ev": {"r2scan": 5.746, "hse06": 6.876, "dielectric_dependent_pbe0": 9.495, "dielectric_dependent_pbe0_with_vibrations": 8.78}, "cations": {"B": {"anions_around": 3.022, "median_bond_angstrom": 1.369}, "Pr": {"anions_around": 7.6, "median_bond_angstrom": 2.576}}, "largest_force_left_ev_angstrom": 0.203, "structure_from_learned_potential": {"lattice_angstrom": [[12.208, 0.0, 0.0], [0.0, 12.208, 0.0], [0.0, 0.0, 12.208]], "sites_fractional": [["B", 0.0516, 0.6303, 0.5396], ["O", 0.7219, 0.7103, 0.8198], ["O", 0.2791, 0.8789, 0.2271], ["O", 0.8707, 0.222, 0.6457], ["B", 0.9157, 0.6017, 0.7809], ["B", 0.7217, 0.6097, 0.7693], ["O", 0.8178, 0.141, 0.317], ["B", 0.4223, 0.2111, 0.7764], ["B", 0.2498, 0.4588, 0.1438], ["B", 0.1031, 0.6104, 0.7299], ["B", 0.4643, 0.2166, 0.9769], ["O", 0.6713, 0.5869, 0.1077], ["O", 0.5644, 0.1737, 0.9686], ["O", 0.192, 0.3047, 0.5438], ["O", 0.5905, 0.3768, 0.4156], ["B", 0.9039, 0.8976, 0.9537], ["B", 0.656, 0.8422, 0.08], ["O", 0.8185, 0.8602, 0.8903], ["B", 0.5826, 0.6472, 0.078], ["B", 0.1686, 0.8399, 0.2263], ["O", 0.8352, 0.9455, 0.5853], ["B", 0.7479, 0.5781, 0.1881], ["O", 0.6317, 0.2779, 0.5681], ["O", 0.4882, 0.5956, 0.0495], ["O", 0.9634, 0.4698, 0.1888], ["O", 0.4153, 0.2363, 0.0776], ["O", 0.4037, 0.2448, 0.8827], ["Pr", 0.398, 0.2853, 0.4991], ["O", 0.8129, 0.0596, 0.7411], ["O", 0.3782, 0.6206, 0.6982], ["Pr", 0.6932, 0.0565, 0.9228], ["O", 0.1363, 0.8673, 0.5008], ["O", 0.1416, 0.4729, 0.1214], ["B", 0.676, 0.3536, 0.4893], ["O", 0.2895, 0.7774, 0.7765], ["O", 0.8947, 0.0067, 0.98], ["O", 0.2845, 0.4022, 0.2323], ["O", 0.9238, 0.0634, 0.4607], ["O", 0.6975, 0.2099, 0.7404], ["B", 0.9945, 0.3496, 0.8364], ["B", 0.9739, 0.0751, 0.0281], ["O", 0.5182, 0.753, 0.3627], ["O", 0.5146, 0.9292, 0.287], ["B", 0.1889, 0.2021, 0.5757], ["B", 0.5427, 0.0315, 0.727], ["B", 0.8371, 0.9977, 0.4871], ["Pr", 0.3799, 0.9283, 0.855], ["B", 0.3283, 0.9049, 0.1373], ["B", 0.9449, 0.2571, 0.1276], ["B", 0.5198, 0.9971, 0.5337], ["O", 0.2602, 0.1281, 0.5232], ["O", 0.0521, 0.3145, 0.7506], ["O", 0.5802, 0.0291, 0.6213], ["O", 0.5723, 0.955, 0.8009], ["O", 0.9383, 0.375, 0.915], ["O", 0.4713, 0.4522, 0.1837], ["B", 0.5111, 0.6626, 0.4281], ["O", 0.1292, 0.1551, 0.6622], ["O", 0.0463, 0.3036, 0.1268], ["B", 0.0519, 0.4146, 0.1472], ["B", 0.0871, 0.204, 0.7523], ["O", 0.7486, 0.9884, 0.4161], ["O", 0.4305, 0.0618, 0.5035], ["O", 0.8177, 0.5515, 0.7564], ["O", 0.4024, 0.2659, 0.6845], ["B", 0.2913, 0.6703, 0.7494], ["B", 0.8634, 0.4186, 0.1929], ["O", 0.9414, 0.789, 0.1785], ["B", 0.5242, 0.864, 0.3769], ["B", 0.819, 0.7593, 0.8419], ["O", 0.0147, 0.552, 0.7693], ["O", 0.6211, 0.3867, 0.7288], ["O", 0.8539, 0.312, 0.1609], ["O", 0.5662, 0.5711, 0.3949], ["B", 0.3986, 0.3929, 0.256], ["O", 0.6231, 0.5782, 0.73], ["B", 0.5808, 0.4826, 0.6907], ["O", 0.1227, 0.836, 0.1244], ["B", 0.7986, 0.1665, 0.7019], ["B", 0.3313, 0.048, 0.5628], ["O", 0.0816, 0.0533, 0.0086], ["Pr", 0.1393, 0.8919, 0.6793], ["Pr", 0.9612, 0.3512, 0.5317], ["O", 0.984, 0.8326, 0.993], ["O", 0.8043, 0.6664, 0.2279], ["B", 0.9095, 0.1494, 0.3854], ["O", 0.9276, 0.1523, 0.0904], ["B", 0.108, 0.7926, 0.4274], ["B", 0.832, 0.7601, 0.1748], ["O", 0.4611, 0.1007, 0.7678], ["B", 0.4395, 0.2043, 0.1826], ["O", 0.0622, 0.692, 0.4477], ["B", 0.1245, 0.0655, 0.9037], ["O", 0.9687, 0.9433, 0.7292], ["O", 0.7756, 0.3903, 0.4914], ["O", 0.6284, 0.9418, 0.0463], ["O", 0.7624, 0.8277, 0.1208], ["B", 0.7368, 0.0674, 0.3357], ["O", 0.7723, 0.4749, 0.2218], ["O", 0.0891, 0.6809, 0.641], ["B", 0.4295, 0.5167, 0.1035], ["O", 0.9738, 0.2363, 0.3859], ["O", 0.075, 0.1532, 0.8494], ["O", 0.4493, 0.6639, 0.5231], ["O", 0.582, 0.7583, 0.0685], ["B", 0.8783, 0.982, 0.6842], ["O", 0.3168, 0.9764, 0.6426], ["O", 0.0138, 0.5297, 0.5406], ["O", 0.1193, 0.8112, 0.3161], ["B", 0.4414, 0.5958, 0.6115], ["O", 0.3706, 0.9249, 0.0478], ["O", 0.4186, 0.4425, 0.3714], ["B", 0.0143, 0.8184, 0.1009], ["O", 0.2033, 0.6021, 0.775], ["O", 0.9156, 0.7087, 0.817], ["O", 0.642, 0.0797, 0.2773], ["O", 0.2025, 0.0022, 0.86], ["B", 0.6503, 0.2914, 0.6783], ["O", 0.5426, 0.9035, 0.4803], ["B", 0.5414, 0.0359, 0.2581], ["B", 0.5283, 0.4662, 0.3903], ["O", 0.4636, 0.0951, 0.2051], ["O", 0.321, 0.512, 0.0751], ["O", 0.497, 0.494, 0.6153], ["O", 0.428, 0.2748, 0.2692]]}, "structure_after_r2scan": {"lattice_angstrom": [[11.857, -0.173, -0.109], [-0.173, 12.204, 0.181], [-0.109, 0.181, 11.666]], "sites_fractional": [["B", 0.0752, 0.6459, 0.4822], ["O", 0.6892, 0.6847, 0.8556], ["O", 0.3191, 0.7689, 0.1955], ["O", 0.8866, 0.2353, 0.6496], ["B", 0.8578, 0.5889, 0.737], ["B", 0.6685, 0.5915, 0.7969], ["O", 0.8014, 0.1639, 0.3124], ["B", 0.4059, 0.1919, 0.7905], ["B", 0.2468, 0.4709, 0.1319], ["B", 0.0437, 0.6122, 0.6701], ["B", 0.4651, 0.2209, 0.9931], ["O", 0.6496, 0.6026, 0.1054], ["O", 0.5687, 0.1826, 0.9913], ["O", 0.1825, 0.2876, 0.5146], ["O", 0.5852, 0.3954, 0.4274], ["B", 0.9251, 0.8842, 0.9023], ["B", 0.7142, 0.8667, 0.1591], ["O", 0.8161, 0.8263, 0.9073], ["B", 0.5922, 0.6904, 0.1332], ["B", 0.2106, 0.8067, 0.1813], ["O", 0.9212, 0.0026, 0.6033], ["B", 0.7503, 0.5655, 0.1503], ["O", 0.6357, 0.2931, 0.5843], ["O", 0.4722, 0.6673, 0.1311], ["O", 0.9587, 0.4546, 0.1273], ["O", 0.4161, 0.255, 0.0929], ["O", 0.3964, 0.2355, 0.896], ["Pr", 0.3995, 0.2842, 0.5069], ["O", 0.8272, 0.0779, 0.7651], ["O", 0.3202, 0.5848, 0.713], ["Pr", 0.7152, 0.0741, 0.9801], ["O", 0.1165, 0.8906, 0.4618], ["O", 0.1476, 0.4594, 0.0757], ["B", 0.6793, 0.3696, 0.4991], ["O", 0.2464, 0.762, 0.7516], ["O", 0.9073, 0.9792, 0.9724], ["O", 0.2745, 0.4158, 0.2301], ["O", 0.9523, 0.1261, 0.4456], ["O", 0.7167, 0.2298, 0.7632], ["B", 0.0297, 0.356, 0.8145], ["B", 0.9828, 0.0487, 0.0226], ["O", 0.4954, 0.7661, 0.3986], ["O", 0.4943, 0.9439, 0.3192], ["B", 0.1864, 0.1851, 0.5529], ["B", 0.5518, 0.0331, 0.772], ["B", 0.8802, 0.0614, 0.5084], ["Pr", 0.3658, 0.898, 0.8436], ["B", 0.3918, 0.7607, 0.1086], ["B", 0.9453, 0.2374, 0.0933], ["B", 0.5367, 0.006, 0.567], ["O", 0.2656, 0.1176, 0.5055], ["O", 0.0881, 0.3112, 0.7336], ["O", 0.5965, 0.0308, 0.6633], ["O", 0.5901, 0.9706, 0.8587], ["O", 0.97, 0.3964, 0.8843], ["O", 0.469, 0.4783, 0.2041], ["B", 0.4887, 0.6707, 0.4601], ["O", 0.1282, 0.1381, 0.6471], ["O", 0.0489, 0.287, 0.0922], ["B", 0.0524, 0.3999, 0.0988], ["B", 0.0992, 0.1959, 0.7392], ["O", 0.7685, 0.0489, 0.4773], ["O", 0.4482, 0.0717, 0.5283], ["O", 0.7532, 0.5384, 0.7426], ["O", 0.3713, 0.2395, 0.6933], ["B", 0.2336, 0.6537, 0.7372], ["B", 0.8563, 0.4014, 0.1273], ["O", 0.9794, 0.737, 0.1183], ["B", 0.5139, 0.8755, 0.4105], ["B", 0.795, 0.7348, 0.8508], ["O", 0.9445, 0.5473, 0.6789], ["O", 0.5827, 0.3674, 0.7591], ["O", 0.8468, 0.2927, 0.0999], ["O", 0.5537, 0.5873, 0.4259], ["B", 0.3875, 0.4093, 0.2717], ["O", 0.5596, 0.5551, 0.785], ["B", 0.5322, 0.4615, 0.7267], ["O", 0.1634, 0.7985, 0.0742], ["B", 0.8137, 0.1855, 0.717], ["B", 0.3369, 0.0416, 0.5594], ["O", 0.0962, 0.0425, 0.0096], ["Pr", 0.1169, 0.8942, 0.651], ["Pr", 0.9784, 0.3693, 0.5133], ["O", 0.0216, 0.8243, 0.9362], ["O", 0.8294, 0.6344, 0.1944], ["B", 0.9062, 0.1963, 0.3584], ["O", 0.9273, 0.127, 0.0803], ["B", 0.1269, 0.8211, 0.3771], ["B", 0.8751, 0.7354, 0.1625], ["O", 0.4489, 0.0833, 0.7891], ["B", 0.4332, 0.2207, 0.2028], ["O", 0.1049, 0.7082, 0.3889], ["B", 0.133, 0.0571, 0.8987], ["O", 0.9469, 0.9225, 0.7797], ["O", 0.7833, 0.4032, 0.4899], ["O", 0.6924, 0.9713, 0.1393], ["O", 0.8224, 0.8314, 0.1788], ["B", 0.7292, 0.1016, 0.3775], ["O", 0.76, 0.4553, 0.1443], ["O", 0.0525, 0.6996, 0.589], ["B", 0.4226, 0.5573, 0.1397], ["O", 0.9563, 0.2919, 0.3367], ["O", 0.0809, 0.1472, 0.8427], ["O", 0.4186, 0.6576, 0.5528], ["O", 0.6222, 0.7911, 0.1608], ["B", 0.8934, 0.002, 0.7178], ["O", 0.3103, 0.9581, 0.6293], ["O", 0.0691, 0.5374, 0.4895], ["O", 0.1591, 0.8547, 0.2681], ["B", 0.3983, 0.5757, 0.6327], ["O", 0.4053, 0.8167, 0.0132], ["O", 0.4031, 0.4561, 0.3907], ["B", 0.0516, 0.7889, 0.0432], ["O", 0.1295, 0.5971, 0.7453], ["O", 0.8769, 0.6881, 0.7866], ["O", 0.6171, 0.0991, 0.3527], ["O", 0.205, 0.9946, 0.8465], ["B", 0.6482, 0.2978, 0.7013], ["O", 0.5552, 0.9106, 0.5147], ["B", 0.5246, 0.0525, 0.2996], ["B", 0.517, 0.4823, 0.4111], ["O", 0.4558, 0.1132, 0.2311], ["O", 0.3215, 0.5505, 0.0854], ["O", 0.4568, 0.4749, 0.6357], ["O", 0.4184, 0.2927, 0.2895]]}, "run_times": ["r²SCAN and HSE06 on the channel's crystal in our DFT code (4 atoms): 11 s on 16 vCPUs (Intel Xeon).", "melt, quench and vibrations of the glass with PET-MAD, 6 runs (125 atoms): 2,729 to 3,702 s each on 4 vCPUs (AMD EPYC).", "r²SCAN relaxation of the glass in our DFT code, 6 runs (125 atoms): 337 to 1,354 s each on 16 vCPUs (Intel Xeon).", "levels of the glass in our DFT code, once with HSE06 and twice with dielectric-dependent PBE0, 6 runs (125 atoms): 328 to 942 s each on 16 vCPUs (Intel Xeon).", "melt and quench of the insulator on the channel with PET-MAD, 10 runs (307 atoms): 874 to 2,074 s each on 16 vCPUs (AMD EPYC, Intel Xeon).", "r²SCAN relaxation of the stack in our DFT code, 10 runs (397 atoms): 694 to 1,571 s each on 16 vCPUs (Intel Xeon)."]}